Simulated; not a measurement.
{"formula": "In5Te", "space_group": "Cmmm", "property": "relaxed structure and formation energy", "method": {"name": "r²SCAN", "program": "dft", "known_error": "On alloys and other crystals with few anions or none in our tests, it missed measured formation enthalpies by 0.05 eV per atom and volumes by 1.5% on average. Its competing phases and elements may have used any of our builds. Put on one zero, their energies agreed within 0.13 meV per atom in nine of ten, but about one magnetic run in fifty ended in another state."}, "notes": ["DFT took every step of the relaxation. No distortion of lower symmetry was looked for, except any that an order of spins or orbitals brings, so the crystal may be unstable against one.", "The values with spin–orbit coupling rest on a further run, with no atom moved. All the others leave it out.", "The hull is built from a list of measured and predicted phases of these elements, in the same method. Most of those were relaxed by a learned potential and then loosely by DFT, which in a few left the potential's cell as it was.", "The states at the Fermi level are averaged over about 0.1 eV.", "A label such as In1 counts that element's sites, in the structure's order.", "Our list of phases has no other structure of this formula, so none was compared."], "values": {"formation_energy_eV_per_atom": -0.024, "energy_above_hull_meV_per_atom": 136, "cohesive_energy_eV_per_atom": 2.4, "band_gap_eV": 0.0, "states_at_fermi_level_per_eV_per_atom": 0.36, "unenhanced_sommerfeld_coefficient_mJ_per_K2_per_mol_of_atoms": 0.86, "density_g_per_cm3": 6.85, "volume_Å3_per_atom": 28.36, "magnetic_order": "none", "formation_energy_with_spin_orbit_eV_per_atom": -0.021, "band_gap_with_spin_orbit_eV": 0.0, "states_at_fermi_level_with_spin_orbit_per_eV_per_atom": 0.37, "dimensions_of_bonding": 3, "is_polar": false, "nearest_neighbours_Å": {"In–In": 3.09, "In–Te": 3.18}, "neighbours": {"In1": "8 In (4 at 3.24 and 4 at 3.48 Å) and 4 Te at 3.76 Å", "In2": "6 In (2 at 3.09, 2 at 3.24 and 2 at 3.45 Å) and 2 Te at 3.54 Å", "In3": "2 Te at 3.18 Å and 6 In (2 at 3.22, 2 at 3.45 and 2 at 3.48 Å)", "Te": "12 In (4 at 3.18, 4 at 3.54 and 4 at 3.76 Å)"}, "lowest_mixture_of_other_formulas": [{"formula": "In", "share_of_atoms": 0.667}, {"formula": "InTe", "space_group": "P6_3/mmc", "share_of_atoms": 0.333, "formation_energy_eV_per_atom": -0.48, "structure_is_by_analogy": true}], "energy_above_that_mixture_meV_per_atom": 136}, "structure": {"cell": {"a": 4.917, "b": 12.188, "c": 5.677}, "sites": [["In", "2a", 0, 0, 0], ["In", "4i", 0, 0.3265, 0], ["In", "4j", 0, 0.165, 0.5], ["Te", "2c", 0.5, 0, 0.5]], "relaxed_in": "r²SCAN", "before_relaxation": {"source": "a calculated one from the Alexandria database", "space_group": "Cmmm", "cell": {"a": 5.189, "b": 13.025, "c": 5.068}, "sites": [["In", "2a", 0, 0, 0], ["In", "4i", 0, 0.3264, 0], ["In", "4j", 0, 0.161, 0.5], ["Te", "2c", 0.5, 0, 0.5]]}}, "notes_on_the_results": {"notes": ["Through its 4 Te, In1 shares edges with 12 In, and corners with 20 In (In–Te–In 120 to 180°). Through their 2 Te, In2 and In3 each share edges with 3 In, and corners with 16 In (In–Te–In 68 to 180°).", "The formation energy is relative to tetragonal In and trigonal Te.", "No moments survive from a start with parallel spins."]}, "run_times": {"relaxation_and_ground_state": ["The learned potential PET-MAD, first guess at the structure, which DFT may not use (6 atoms): 10 s on 4 vCPUs (Intel Xeon).", "r²SCAN single point, 6 runs (6 atoms): from 7 s (200 k-points, light settings) to 13 s (200 k-points, spin-polarised, light settings) on 4 vCPUs (AMD EPYC), summing to 61 s.", "r²SCAN relaxation, 4 runs (6 atoms): from 10 s (96 k-points, 5 steps) to 31 s (216 k-points, 8 steps) on 4 vCPUs (AMD EPYC), summing to 75 s.", "r²SCAN relaxation, 2 runs (6 atoms): 16 s (480 k-points, 8 steps) and 32 s (576 k-points, 16 steps) on 16 vCPUs (AMD EPYC).", "r²SCAN single point with band energies (6 atoms, 288 k-points, bands at 220 k-points): 8 s on 16 vCPUs (AMD EPYC).", "r²SCAN single point with density of states (6 atoms, 135 k-points, 1,080-point k-mesh for the density of states): 16 s on 4 vCPUs (AMD EPYC).", "r²SCAN+SOC single point with density of states (6 atoms, 135 k-points, 1,080-point k-mesh for the density of states): 16 s on 16 vCPUs (AMD EPYC).", "Together these used 30 vCPU-minutes."]}}